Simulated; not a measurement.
{"formula": "La2CuFeO6", "space_group": "R-3", "property": "lattice thermal conductivity", "of": {"temperature_K": 600}, "method": {"name": "the phonons' Boltzmann equation with three-phonon, four-phonon and isotope scattering but none by spins, and wave-like tunnelling between branches, on forces from r²SCAN+U", "program": "The DFT code, phono3py 4.13 and FourPhonon 1.3, with our own scripts for the force constants", "known_error": "In our tests near 300 K, some in PBEsol, crystals that were too anharmonic for this method or had imaginary modes came out at 0.3 to 4 times the measured value."}, "notes": ["The crystal is taken as perfectly ordered, and any mixing of its elements on one kind of site, as in a solid solution, would usually lower the conductivity, and greatly if their masses differ widely.", "The forces are those of the ferrimagnetic state that was calculated, at 0 K. Heat that the spins carry is left out, and so is their scattering of phonons. That scattering would lower the lattice's part, above all where the spins are disordered. In our test at 300 K, MnF₂, MnO and MnTe, and NiO and Fe₂O₃ with a U, came out at 0.7 to 1.4 times their measured conductivities, but Cr₂O₃ at 3.4 times.", "Wavevectors q are in the reciprocal axes of the conventional cell.", "The remaining notes are on the crystal's structure and ground state.", "r²SCAN+U can choose the wrong magnetic order, or give one to a crystal that really has none."], "caution": "Some of these results are doubtful; see the notes after them.", "structure": {"cell": {"a": 5.543, "c": 13.299}, "sites": [["La", "6c", 0, 0, 0.2495], ["Cu", "3a", 0, 0, 0], ["Fe", "3b", 0, 0, 0.5], ["O", "18f", 0.0015, 0.4397, 0.2499]], "relaxed_in": "r²SCAN+U (U = 2.5 eV on Fe)", "starting_structure": "a calculated one, made by putting other elements into a structure from the Materials Project or the Crystallography Open Database and relaxing it with the learned potential PET-OMat"}, "values": {"conductivity_W_per_m_K": null}, "ground_state": {"method": "r²SCAN+U", "program": "dft", "energy_above_hull_meV_per_atom": 0, "magnetic_order": "ferrimagnetic"}, "notes_on_the_results": {"notes": ["The conductivity isn't settled, since at 600 K the calculated widths of its phonons are on average 8.6% of their frequencies, and we trust this perturbation theory only up to 8%. The fitted force constants give no imaginary phonon.", "The solution itself came to 1.68 W/(m K), as a mean over directions. That and the figures below may be far off, and count as no values. In our tests, crystals that were too anharmonic mostly came out at 0.4 to 0.9 times their measured conductivities, but CuI at 4 times. The force constants were fitted to the forces in 142 randomly displaced supercells, without the long-range forces of Born charges, which couldn't be calculated.", "By direction, the solution came to 1.65 W/(m K) in the plane of a and b, and 1.74 along c.", "The heat capacity is 3.33 MJ/(m³ K). In displacements as large as classical thermal motion's, the cubic forces are 21% of the harmonic ones. The strongest bonds set that figure, which says little of a loosely held atom. Over all the modes, most of which carry little heat, the phonons' widths are on average 8.6% of their frequencies. Four-phonon collisions make 25% of the scattering of those that carry the heat.", "Half of the heat is carried by phonons below 169 cm⁻¹, and nine tenths below 494, in a spectrum that reaches 621. Half is carried by free paths of over 0.83 nm, in modes that hold 7.1% of the heat capacity. Half is carried by phonons that are faster than 2.5 km/s, and half by those that live longer than 0.38 ps. These medians follow whichever modes still carry the heat, so more scattering can raise them.", "By frequency, in steps of 100 cm⁻¹ from zero, the shares of the heat are 41, 13, 17, 9, 11 and 9%, with 1% above 600. By branch, counted from the lowest at each wavevector, the first 6 carry 15, 19, 4, 4, 2 and 3%, and the other 24 together 53%.", "These are the 8 modes with the largest shares of the heat on this mesh of 1,215 wavevectors, each with its number of equivalent wavevectors, its frequency, speed and lifetime, and their joint share: branch 2 at q = (1/9, 0, 0), ×6, 27 cm⁻¹, 3.5 km/s, 5.0 ps, 2.1%; branch 1 at q = (0, 1/9, 1/5), ×6, 30 cm⁻¹, 3.3 km/s, 4.7 ps, 1.4%; branch 1 at q = (1/9, 0, 0), ×6, 23 cm⁻¹, 3.5 km/s, 2.9 ps, 1.2%; branch 2 at q = (1/9, 0, 1/5), ×6, 31 cm⁻¹, 3.3 km/s, 3.7 ps, 1.1%; branch 2 at q = (1/9, 1/9, 0), ×6, 46 cm⁻¹, 3.2 km/s, 3.8 ps, 0.9%; branch 1 at q = (1/9, 0, 1/5), ×6, 28 cm⁻¹, 3.4 km/s, 2.7 ps, 0.9%; branch 2 at q = (1/9, 0, 2/5), ×6, 44 cm⁻¹, 3.2 km/s, 3.6 ps, 0.8%; branch 3 at q = (0, 0, 1/5), ×2, 32 cm⁻¹, 6.3 km/s, 2.6 ps, 0.7%. The modes nearest Γ also stand for the longer waves that the mesh misses, so their shares, and those of the lowest frequencies, depend on the mesh. The four-phonon rates are sampled at random, so the lifetime and share of a mode that is scattered mostly that way can be far off.", "It would be 26% higher without four-phonon scattering, the same with one isotope of each element, and 1% lower by relaxation times, which treat every collision as resisting the flow. Tunnelling between modes gives 38% of it, or 0.63 W/(m K), which is left out of the shares of the heat above. Our own correction for the longest sound waves, which phono3py's mesh samples poorly, gives 3% of the conductivity. In grains of 100 nm, whose walls scatter every phonon, it is 1.64 W/(m K), or 98% as much. That includes 0.63 W/(m K) of tunnelling, which was calculated again with the walls' scattering added to the modes' widths. Of the heat in those grains, tunnelling aside, half is carried below 179 cm⁻¹ and nine tenths below 496, and the lowest three branches carry 36%. With tunnelling, the conductivity within such a grain is 1.61 W/(m K) along a, 1.61 along b and 1.70 along c. Tunnelling isn't calculated again for the mean values without four-phonon scattering and with one isotope of each element, but is held at 0.63 W/(m K).", "By the fitted force constants, the lowest optical mode at Γ is 42 cm⁻¹, with 83% of its kinetic energy on O and 17% on La; and the lowest mode of the waves that double the cell, at q = (0, 1/2, 1), is 64 cm⁻¹, with 76% of its kinetic energy on La and 24% on O. A mode can be low because its atoms are heavy, so these shares needn't show which atom is held most loosely.", "At 600 K its phonons are strongly damped. Heat then also shifts their frequencies, which is left out, and can change the value by a third or more.", "A separate calculation of its harmonic spectrum, by frozen waves, found no imaginary mode at its own wavevectors.", "The remaining notes are on the crystal's structure and ground state.", "The crystal has moments on Cu, which has no U, and in our tests on such compounds the gap in r²SCAN+U was typically a third of HSE06's."]}, "run_times": {"this_property": ["Drawing of randomly displaced supercells: 2 s on 4 vCPUs (AMD EPYC).", "r²SCAN+U single point, 146 runs (spin-polarised): from 12 s (40 atoms, 9 k-points) to 38 s (50 atoms, 25 k-points) on 16 vCPUs (AMD EPYC), summing to 46 min.", "PBEsol+U single point, 12 runs (10 atoms, spin-polarised): from 5 s (50 k-points, light settings) to 20 s (80 k-points) on 4 vCPUs, summing to 2.4 min.", "PBEsol+U single point (10 atoms, 9×9×9 k-mesh, spin-polarised): 13 s on 16 vCPUs (AMD EPYC).", "PBEsol+U search for the lowest filling of the orbitals, 2 runs (10 atoms, 3×3×3 k-mesh, spin-polarised, light settings): 4 to 8 s each on 4 vCPUs.", "PBEsol+U relaxation, 2 runs (10 atoms, spin-polarised): 11 s (7×7×7 k-mesh, 2 steps) and 13 s (162 k-points, 6 steps) on 16 vCPUs (AMD EPYC).", "PBEsol+U single point with band energies, 6 runs (10 atoms, 9×9×9 k-mesh, spin-polarised): from 11 s (bands at 15 k-points) to 23 s (bands at 585 k-points) on 16 vCPUs (AMD EPYC), summing to 99 s.", "phono3py and FourPhonon, phonon Boltzmann transport with three-phonon scattering and randomly sampled four-phonon processes, after a fit of force constants to given forces (10 atoms, 1,215 three-phonon q-points): 6.3 min on 16 vCPUs (AMD EPYC).", "Together these used 15 vCPU-hours."]}}